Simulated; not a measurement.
{"formula": "InGa2N3", "space_group": "Cmc2_1", "property": "point defect", "of": {"defect": "interstitial H"}, "method": {"name": "r²SCAN supercell at one k-point, searched from several starting structures in PBEsol, corrected for its size, and set against HSE06's band edges", "program": "VASP 6.6.1, with our DFT code for the band edges and the permittivity, and pydefect 0.10.1 for the correction", "known_error": "Hydrogen's levels were 0.07 eV from measured ones on average in eight semiconductors; formation energies were 0.5 eV off for Schottky and Frenkel pairs, nearly all in halides, and a like calculation of neutral oxygen vacancies was 0.8 eV off."}, "notes": ["Charges from +1 to −1 were calculated, in a supercell of 72 atoms whose images lie 9.9 Å apart. There, at one mean-value k-point, away from Γ, VASP relaxed twelve defect structures with PBEsol, and then, with r²SCAN, the best at each charge that the defect held. A relaxation stops, often at its first step in the second functional, once it is predicted to gain under 4 meV more in the first or 8 meV in the second, and that gain is counted. One that runs out of steps may have up to 50 meV left. The size correction (after Kumagai and Oba) uses a static permittivity of 10.6 to 12.0 by axis.", "Only its likeliest places were calculated, so a lower one may have been missed. Only the nearest neighbours are listed, so longer bonds may be left out.", "The remaining notes are on the crystal's structure and ground state.", "The gap in r²SCAN is typically 20 to 30% too narrow, by our tests."], "caution": "Some of these results are doubtful; see the notes after them.", "structure": {"cell": {"a": 9.919, "b": 5.72, "c": 5.335}, "sites": [["In", "4a", 0, 0.1751, 0], ["Ga", "8b", 0.1705, 0.3366, 0.4968], ["N", "4a", 0, 0.1926, 0.5935], ["N", "8b", 0.1804, 0.3467, 0.1304]], "relaxed_in": "r²SCAN", "starting_structure": "a calculated one from the Materials Project"}, "values": {"host_band_gap_eV": 2.16, "stable_charges": [1, 0], "transition_levels": [{"charges": "+1/0", "above_valence_band_eV": 2.15, "below_conduction_band_eV": 0.02, "kind": "shallow donor"}], "formation_energy_with_fermi_level_at_valence_band_top_eV": {"+1": -0.03, "0": 2.11}, "formation_energy_with_fermi_level_in_mid_gap_eV": 1.05, "growth_for_these_energies": {"favours_the_defect": "most", "chemical_potentials_from_elements_at_0_K_eV": {"H": -0.71}, "in_equilibrium_with": ["H₂ gas at 1000 K and 1 bar"]}}, "ground_state": {"method": "r²SCAN", "program": "our DFT code", "energy_above_hull_meV_per_atom": 12, "magnetic_order": "none"}, "notes_on_the_results": {"notes": ["Aligned by the mean electrostatic potential, HSE06's valence-band top lies 0.53 eV below r²SCAN's, and its conduction-band bottom 0.23 eV above r²SCAN's, whose gap is 1.40 eV with the supercell's settings. Unless it is said below, a deep level stays put while those edges move, so its depth changes by that edge's shift.", "The level (+1/0) is shallow: no deeper state of its electron was found by a search that began in PBEsol, and a hydrogen-like model with a calculated band mass of 0.15 free-electron masses binds it by roughly 0.016 eV.", "At a charge of +1, it has 1 N at 1.04 Å.", "With the Fermi level at the valence-band top, the formation energy is 5.25 eV at a charge of −1. By these runs that charge is never stable, and in a larger cell the defect may not keep it.", "H₂ is taken as no richer than at 1000 K and 1 bar, and all else is at 0 K. With the Fermi level less than 0.03 eV above the valence-band top its energy is below zero, so it would form until it had pushed the Fermi level back."]}, "run_times": {"this_property": ["Our DFT code, r²SCAN single point (12 atoms, 72 k-points): 5 s on 4 vCPUs (Intel Xeon 6975P-C).", "Our DFT code, HSE06 single point (12 atoms, 90 k-points): 46 s on 16 vCPUs (AMD EPYC).", "Our DFT code, r²SCAN single point with band energies (12 atoms, 150 k-points, bands at 4 k-points): 10 s on 4 vCPUs (AMD EPYC 9R45).", "Our DFT code, r²SCAN DFPT Γ-point phonons, permittivity and Born charges with their ground state (12 atoms, 144 k-points, 576-point k-mesh for the density and further k-points of its own for the field's response): 6.2 min on 4 vCPUs (AMD EPYC).", "pydefect, finite-size charge corrections, 12 runs: 2 to 4 s each on 4 vCPUs (AMD EPYC), summing to 34 s.", "Its runs, timed or not, include those on the perfect crystal, and any on an element, but not those behind its hull of competing phases."]}}